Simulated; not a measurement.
{"formula": "DyErAg2Te4", "space_group": "Cmm2", "property": "effective masses", "method": {"name": "r²SCAN+rVV10 without spin–orbit coupling or phonons, as the bare bands' conductivity masses, averaged over each edge's carriers at 300 K", "program": "Our DFT code and BoltzTraP2 26.3.1", "known_error": "We have no test with 4f electrons in the core, and in our tests against HSE06 with spin–orbit coupling, r²SCAN's mean masses were 8% off for the electrons of 12 semiconductors and 13% off for the holes of nine, which were mostly too light."}, "notes": ["A carrier's mass is the harmonic mean over directions.", "The distance to the next band is the least at one k-point, among the states within 0.1 eV of the edge.", "Spin–orbit coupling on its heavy atoms can change the masses markedly.", "Real 4f levels, which are left out, can lie within the gap, and then take the place of a band edge.", "Coordinates of k are in the reciprocal axes of the conventional cell.", "The remaining notes are on the crystal's structure and ground state.", "Dy and Er are calculated as trivalent, with their 4f electrons held in the core, so those moments and levels are left out. Their PAW files are pslibrary's, regenerated with an added f projector that was set by agreement with VASP.", "r²SCAN+rVV10 puts Cu's and Ag's filled d levels too high, so such a compound's gap is typically 0.6 to 1.1 eV too narrow, and can close.", "The ground state's values with spin–orbit coupling are our DFT code's without it, plus the changes that VASP finds in r²SCAN, since our DFT code can't add it with our PAW files that hold 4f electrons in the core."], "structure": {"cell": {"a": 10.001, "b": 10.006, "c": 4.604}, "sites": [["Ag", "4c", 0.25, 0.25, 0], ["Dy", "2a", 0, 0, 0.1942], ["Er", "2b", 0, 0.5, 0.8024], ["Te", "4d", 0.2985, 0, 0.289], ["Te", "4e", 0, 0.204, 0.708]], "relaxed_in": "r²SCAN+rVV10", "starting_structure": "a calculated one from the Open Quantum Materials Database"}, "values": {"electron_mass_mₑ": 0.54, "electron_masses_by_direction_mₑ": {"along c": 0.32, "along b": 0.62, "along a": 1.2}, "electron_density_of_states_mass_mₑ": 0.83, "effective_density_of_conduction_states_at_300_K_per_cm3": 1.9e+19, "conduction_bottom_at": "near k = (0, 0, 0.06)", "distance_to_the_next_conduction_band_eV": 0.07, "hole_mass_mₑ": 0.43, "hole_masses_by_direction_mₑ": {"along c": 0.36, "along b": 0.48, "along a": 0.49}, "hole_density_of_states_mass_mₑ": 0.42, "effective_density_of_valence_states_at_300_K_per_cm3": 6.9e+18, "valence_top_at": "Γ", "distance_to_the_next_valence_band_eV": 0.15}, "ground_state": {"method": "r²SCAN+rVV10", "program": "our DFT code", "energy_above_hull_meV_per_atom": 0, "magnetic_order_without_4f_moments": "none"}, "run_times": {"this_property": ["Our DFT code, r²SCAN+rVV10 single point with band energies, 2 runs (8 atoms, 48 k-points): 18 s (bands at 1 k-point) and 19 s (bands at 47 k-points) on 4 vCPUs (Intel Xeon).", "Our DFT code, r²SCAN+rVV10 single point with band energies, 5 runs (8 atoms, 48 k-points): from 7 s (bands at 251 k-points) to 26 s (bands at 320 k-points) on 16 vCPUs, summing to 81 s.", "BoltzTraP2, band interpolation and Boltzmann transport (8 atoms, 5 bands, 744 irreducible k-points): 28 s on 4 vCPUs (AMD EPYC).", "Together these used 26 vCPU-minutes."]}}